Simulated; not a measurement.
{"formula": "BaMoCoP2", "space_group": "I-4m2", "property": "Bader charges", "method": {"name": "r²SCAN, with Bader's analysis of the density", "program": "our DFT code", "known_error": "In our tests on over 100 crystals, our DFT code's and VASP's mean charges of an element differed by 0.01 e in the median, and by about 0.3 e at most, in perchlorates, where our DFT code's match a calculation with all the electrons."}, "notes": ["A Bader charge is not an oxidation state: in a salt it's usually smaller, and in an alloy it also counts how the atoms share the space.", "Our own script averages the atoms' charges, and gives any maximum of the density on a bond between two like atoms of a non-metal or metalloid to those atoms.", "Electrons between the atoms, as in an electride, count as an atom's unless the density has a maximum there.", "The remaining notes are on the crystal's structure and ground state.", "r²SCAN puts the magnetic metals Cr, Fe and Co too low in energy beside many of their compounds, so one that has been made can seem unstable, most of all where that element is among its competing phases.", "r²SCAN can give a metal moments that are too large, or that the real one lacks, and can choose the wrong order."], "values": {"mean_charges_e": {"Ba": 1.32, "Mo": 0.75, "Co": 0.16, "P": -1.11}, "mean_basin_volumes_Å3": {"Ba": 25.8, "Mo": 15.6, "Co": 12.9, "P": 22.5}}, "structure": {"cell": {"a": 3.914, "c": 12.977}, "sites": [["Ba", "2a", 0, 0, 0], ["Mo", "2c", 0, 0.5, 0.25], ["Co", "2d", 0, 0.5, 0.75], ["P", "4e", 0, 0, 0.3492]], "relaxed_in": "r²SCAN", "starting_structure": "a calculated one from the Alexandria database"}, "ground_state": {"method": "r²SCAN", "program": "our DFT code", "energy_above_hull_meV_per_atom": 39, "magnetic_order": "antiferromagnetic"}, "run_times": {"this_property": ["Our DFT code, r²SCAN single point with Bader charges (10 atoms, 512 k-points, spin-polarised): 3.3 min on 16 vCPUs (Intel Xeon)."]}}